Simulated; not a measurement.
{"formula": "CdO", "space_group": "Fm-3m", "property": "relaxed structure and ground state", "method": {"name": "SCAN", "program": "VASP 6.6.1", "in_general": "The crystal is relaxed with density functional theory in VASP, a plane-wave PAW code, using SCAN, a meta-GGA functional, with spin. DFT starts from a learned potential's guess (PET-MAD or PET-OMat) where that lies near the starting structure, and from the starting structure too where the guess goes far. A few collinear magnetic orders are tried wherever a moment survives, and the relaxation keeps the starting symmetry unless such an order lowers it. All this is at 0 K, for perfectly ordered crystals, without zero-point energy, spin–orbit coupling, a Hubbard U or long-range dispersion forces. VASP gives the energies, forces and stresses, and our own optimiser moves the atoms and the cell, with the stress corrected for the finite cutoff."}, "values": {"volume_Å3_per_atom": 12.97, "density_g_per_cm3": 8.22, "formation_energy_eV_per_atom": -1.232, "band_gap_eV": 0.0, "magnetic_order": "none"}, "structure": {"cell": {"a": 4.699}, "sites": [["Cd", "4a", 0, 0, 0], ["O", "4b", 0.5, 0.5, 0.5]], "relaxed_in": "SCAN", "starting_structure": "a measured one from the Crystallography Open Database", "before_relaxation": {"space_group": "Fm-3m", "cell": {"a": 4.696}, "sites": [["Cd", "4a", 0, 0, 0], ["O", "4b", 0.5, 0.5, 0.5]]}}, "measured": ["Measured at an unlisted temperature: a = 4.696 Å (Zhang, Physics and Chemistry of Minerals, 1999; COD 9006671). The relaxed volume is 0.2% larger."], "notes_on_the_results": {"notes": ["Relaxed CdO: space group Fm-3m, 2 atoms in the primitive cell, 12.97 Å³ per atom, 8.22 g/cm³", "Neighbours: Cd has 6 O at 2.35 Å [CdO₆ octahedron]. O has 6 Cd at 2.35 Å. The shortest Cd–Cd distance is 3.32 Å.", "Formation energy: −1.232 eV per atom, from hcp Cd (space group P6_3/mmc) and O₂ molecules.", "Magnetism: no moments. No lower state came from starting with parallel spins.", "Band gap (SCAN): none, or under 0.05 eV, as the valence and conduction bands touch or nearly do. The density of states at the Fermi level, averaged over about 0.1 eV, is under 0.02 per eV per atom."]}, "run_times": {"this_calculation": ["VASP, SCAN single point, 3 runs (2 atoms, light settings): from 12 s (8×8×8 k-mesh) to 23 s (8×8×8 k-mesh, spin-polarised) on 4 vCPUs, summing to 53 s.", "The learned potential PET-OMat, finite-difference Hessian to precondition DFT's relaxation, 2 runs (2 atoms): 9 s each on 4 vCPUs (AMD EPYC).", "VASP, SCAN relaxation, 2 runs (2 atoms, 3 steps): 49 s (12×12×12 k-mesh) and 88 s (16×16×16 k-mesh) on 4 vCPUs.", "VASP, SCAN single point with band energies (2 atoms, 12×12×12 k-mesh, bands at 620 k-points): 1.7 min on 4 vCPUs (Intel Xeon).", "Together these used 21 vCPU-minutes."]}}